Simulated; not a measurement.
{"series": "Rh adatoms on free-standing monolayers", "what_changes": "the monolayer", "about": "These values are gathered from the members' own records, and the series may have further members that aren't given here. A pair of members is compared in the methods that have both. The methods disagree on it if two put it in opposite orders, each by more than any stated margin, and it's otherwise too close to tell if one is within that margin. Signs are counted likewise. A percentage is null where the mean size is within the margin. Agreement between methods doesn't show that they're right.", "quantities": [{"quantity": "barrier for hopping, in the easiest direction, in eV", "methods_and_checks": ["Plane-wave PAW in the DFT code. Sites and paths were searched on a learned potential that was corrected to each member's first method, and were converged in every semilocal one, while any hybrid's values are single points. A barrier for hopping is the highest saddle on the lowest route that was found from the adatom's lowest site to a copy of it, less that site's energy. On flat faces, mostly of metals, r²SCAN+rVV10's barriers have a median error of 26% against 87 measurements, which misses our mark of 20%. Only 9 of them weren't on metals."], "members": [{"member": "graphene", "r²SCAN+rVV10": 0.127, "rev-vdW-DF2": 0.226, "PBEsol": 0.365}, {"member": "monolayer 1T-HfSe₂", "note": "Its own record lists a doubt.", "r²SCAN+rVV10": 0.644, "rev-vdW-DF2": 0.756, "PBEsol": 0.895, "HSE06": 0.69}, {"member": "monolayer 1T-HfS₂", "r²SCAN+rVV10": 0.839, "rev-vdW-DF2": 0.874, "PBEsol": 0.945, "HSE06": 0.863}, {"member": "monolayer 1T-PtSe₂", "note": "Its own record lists a doubt.", "r²SCAN+rVV10": 0.549, "rev-vdW-DF2": 0.601, "PBEsol": 0.56, "HSE06": 0.397}, {"member": "monolayer 1T-PtS₂", "note": "Its own record lists a doubt.", "r²SCAN+rVV10": 0.34, "rev-vdW-DF2": 0.333, "PBEsol": 0.352, "HSE06": 0.18}, {"member": "monolayer 1T-SnS₂", "note": "Its own record lists a doubt.", "r²SCAN+rVV10": 1.697, "rev-vdW-DF2": 1.615, "PBEsol": 1.651, "HSE06": 1.651}, {"member": "monolayer 1T-ZrS₂", "r²SCAN+rVV10": 0.901, "rev-vdW-DF2": 0.949, "PBEsol": 1.094, "HSE06": 0.907}, {"member": "monolayer MoSe₂", "r²SCAN+rVV10": 0.849, "rev-vdW-DF2": 0.822, "PBEsol": 0.967, "HSE06": 0.662}, {"member": "monolayer MoS₂", "r²SCAN+rVV10": 0.774, "rev-vdW-DF2": 0.788, "PBEsol": 0.869, "HSE06": 0.666}, {"member": "monolayer MoTe₂", "r²SCAN+rVV10": 0.93, "rev-vdW-DF2": 0.881, "PBEsol": 1.004, "HSE06": 0.713}, {"member": "monolayer WS₂", "r²SCAN+rVV10": 0.769, "rev-vdW-DF2": 0.811, "PBEsol": 0.924, "HSE06": 0.635}, {"member": "monolayer h-BN", "r²SCAN+rVV10": 0.048, "rev-vdW-DF2": 0.049, "PBEsol": 0.078, "HSE06": 0.039}], "agreement": {"margin": 0.02, "all methods": {"on_each_member's_sign": {"agree": 12, "disagree": 0}, "on_each_pair's_order": {"agree": 56, "disagree": 7, "too_close_to_tell": 3}}, "rev-vdW-DF2 against r²SCAN+rVV10": {"on_each_member's_sign": {"agree": 12, "disagree": 0}, "on_each_pair's_order": {"agree": 61, "disagree": 1, "too_close_to_tell": 4}, "mean_difference": 0.0198, "mean_absolute_difference_as_percent_of_the_mean_size": 6.7, "mean_absolute_difference_in_changes_between_members_as_percent_of_their_mean_size": 14.1}, "PBEsol against r²SCAN+rVV10": {"on_each_member's_sign": {"agree": 12, "disagree": 0}, "on_each_pair's_order": {"agree": 61, "disagree": 2, "too_close_to_tell": 3}, "mean_difference": 0.103, "mean_absolute_difference_as_percent_of_the_mean_size": 15.7, "mean_absolute_difference_in_changes_between_members_as_percent_of_their_mean_size": 23.4}, "HSE06 against r²SCAN+rVV10": {"on_each_member's_sign": {"agree": 11, "disagree": 0}, "on_each_pair's_order": {"agree": 47, "disagree": 5, "too_close_to_tell": 3}, "mean_difference": -0.0852, "mean_absolute_difference_as_percent_of_the_mean_size": 13.1, "mean_absolute_difference_in_changes_between_members_as_percent_of_their_mean_size": 25.0}}}, {"quantity": "adsorption energy, in eV", "methods_and_checks": ["Plane-wave PAW in the DFT code. Sites and paths were searched on a learned potential that was corrected to each member's first method, and were converged in every semilocal one, while any hybrid's values are single points. An adsorption energy is from the clean slab and the free atom, and is negative where the atom binds. Against 26 measured adsorption energies of metal atoms, nearly all on metals, r²SCAN+rVV10's median error is 26% (0.53 eV; always guessing the measured median gives 15%), and it binds too strongly in 21. That misses our mark of 10%."], "members": [{"member": "graphene", "r²SCAN+rVV10": -1.402, "rev-vdW-DF2": -1.892, "PBEsol": -2.34}, {"member": "monolayer 1T-HfSe₂", "note": "Its own record lists a doubt.", "r²SCAN+rVV10": -4.139, "rev-vdW-DF2": -4.737, "PBEsol": -5.535, "HSE06+D3(BJ)": -3.871}, {"member": "monolayer 1T-HfS₂", "r²SCAN+rVV10": -4.204, "rev-vdW-DF2": -4.657, "PBEsol": -5.454, "HSE06+D3(BJ)": -3.944}, {"member": "monolayer 1T-PtSe₂", "note": "Its own record lists a doubt.", "r²SCAN+rVV10": -3.007, "rev-vdW-DF2": -3.445, "PBEsol": -3.863, "HSE06+D3(BJ)": -2.517}, {"member": "monolayer 1T-PtS₂", "note": "Its own record lists a doubt.", "r²SCAN+rVV10": -3.045, "rev-vdW-DF2": -3.392, "PBEsol": -3.892, "HSE06+D3(BJ)": -2.499}, {"member": "monolayer 1T-SnS₂", "note": "Its own record lists a doubt.", "r²SCAN+rVV10": -4.638, "rev-vdW-DF2": -5.165, "PBEsol": -5.708, "HSE06+D3(BJ)": -4.248}, {"member": "monolayer 1T-ZrS₂", "r²SCAN+rVV10": -4.526, "rev-vdW-DF2": -4.978, "PBEsol": -5.779, "HSE06+D3(BJ)": -4.239}, {"member": "monolayer MoSe₂", "r²SCAN+rVV10": -2.687, "rev-vdW-DF2": -3.002, "PBEsol": -3.542, "HSE06+D3(BJ)": -2.501}, {"member": "monolayer MoS₂", "r²SCAN+rVV10": -2.976, "rev-vdW-DF2": -3.281, "PBEsol": -3.848, "HSE06+D3(BJ)": -2.719}, {"member": "monolayer MoTe₂", "r²SCAN+rVV10": -3.065, "rev-vdW-DF2": -3.372, "PBEsol": -3.927, "HSE06+D3(BJ)": -2.877}, {"member": "monolayer WS₂", "r²SCAN+rVV10": -2.668, "rev-vdW-DF2": -2.992, "PBEsol": -3.569, "HSE06+D3(BJ)": -2.467}, {"member": "monolayer h-BN", "r²SCAN+rVV10": -1.0, "rev-vdW-DF2": -1.355, "PBEsol": -1.711, "HSE06+D3(BJ)": -0.89}], "agreement": {"margin": 0.02, "all methods": {"on_each_member's_sign": {"agree": 12, "disagree": 0}, "on_each_pair's_order": {"agree": 56, "disagree": 7, "too_close_to_tell": 3}}, "rev-vdW-DF2 against r²SCAN+rVV10": {"on_each_member's_sign": {"agree": 12, "disagree": 0}, "on_each_pair's_order": {"agree": 61, "disagree": 3, "too_close_to_tell": 2}, "mean_difference": -0.409, "mean_absolute_difference_as_percent_of_the_mean_size": 13.1, "mean_absolute_difference_in_changes_between_members_as_percent_of_their_mean_size": 8.6}, "PBEsol against r²SCAN+rVV10": {"on_each_member's_sign": {"agree": 12, "disagree": 0}, "on_each_pair's_order": {"agree": 61, "disagree": 2, "too_close_to_tell": 3}, "mean_difference": -0.984, "mean_absolute_difference_as_percent_of_the_mean_size": 31.6, "mean_absolute_difference_in_changes_between_members_as_percent_of_their_mean_size": 17.7}, "HSE06+D3(BJ) against r²SCAN+rVV10": {"on_each_member's_sign": {"agree": 11, "disagree": 0}, "on_each_pair's_order": {"agree": 47, "disagree": 2, "too_close_to_tell": 6}, "mean_difference": 0.289, "mean_absolute_difference_as_percent_of_the_mean_size": 8.9, "mean_absolute_difference_in_changes_between_members_as_percent_of_their_mean_size": 12.9}}}]}